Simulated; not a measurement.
{"formula": "W2MoSe2S4", "space_group": "P3m1", "property": "refractive index and optical absorption", "method": {"name": "r²SCAN+rVV10 by independent particles, moved to HSE06's gap, without excitons, local fields, phonons or spin–orbit coupling", "program": "dft", "known_error": "In our tests on 54 crystals with direct gaps over 1.2 eV, it missed the refractive index measured below the gap by 3% on average, while Abbe numbers were about a quarter too high, and absorption near the edge was often only half the measured."}, "notes": ["Local fields would lower the index and the absorption most for light polarised perpendicular to its layers. In our tests on four layered semiconductors, that index less the one within the layers was 0.2 to 0.6 too high, so a large birefringence may be half the real one, and a small one many times too small or of the wrong sign. If p, d or f levels of W form a band edge, spin–orbit coupling mixes them, which can brighten a weak or forbidden transition, though not one that parity forbids, and can shrink the spread between polarisations.", "The onsets share the error of HSE06's gap. In our tests on 150 semiconductors to which it gave 1 to 4 eV, HSE06 missed the measured gap by 0.3 eV on average, and was up to about 1 eV too narrow in ionic ones."], "caution": "Some of these results are doubtful; see the notes after them.", "values": {"refractive_index_at_long_wavelengths": 3.36, "electronic_permittivity": 11.3, "refractive_index_at_589_nm": 4.29, "refractive_index_at_589_nm_by_polarisation": {"across c": 4.79, "along c": 3.05}, "birefringence_at_long_wavelengths": 0.748, "birefringence_at_589_nm": 1.735, "abbe_number": null, "onset_of_direct_absorption_at_1_per_μm_eV": 2.07, "onset_above_band_gap_eV": 0.62, "onset_of_direct_absorption_at_10_per_μm_eV": 2.21, "direct_absorption_at_589_nm_per_μm": 3.5, "efficiency_of_an_ideal_solar_cell_0.5_μm_thick_by_direct_absorption_percent": 14.4}, "structure": {"cell": {"a": 3.21, "c": 19.653}, "sites": [["W", "1a", 0, 0, 0], ["W", "1b", "1/3", "2/3", 0.3163], ["Mo", "1a", 0, 0, 0.6433], ["Se", "1b", "1/3", "2/3", 0.5572], ["Se", "1b", "1/3", "2/3", 0.7293], ["S", "1a", 0, 0, 0.2375], ["S", "1a", 0, 0, 0.3951], ["S", "1b", "1/3", "2/3", 0.0788], ["S", "1b", "1/3", "2/3", 0.9212]], "relaxed_in": "r²SCAN+rVV10", "starting_structure": "a calculated one from the Alexandria database"}, "ground_state": {"method": "r²SCAN+rVV10", "program": "dft", "energy_above_hull_meV_per_atom": 20, "magnetic_order": "none"}, "notes_on_the_results": {"notes": ["Every transition is moved up by 0.31 eV, which makes the least direct gap 1.58 eV, as in HSE06. The band gap in HSE06 is 1.45 eV, and without phonons nothing is absorbed between the two.", "The transition across r²SCAN+rVV10's least direct gap, at H, is weak: its Kane energy 2|p|²/m is 0.03 eV, as a mean over polarisations (0.05 across c and 0.00 along c). That is summed over the 2 transitions within about 0.03 eV of the lowest. The first transition at that point whose mean Kane energy is 1 eV or more lies 0.51 eV higher.", "Direct absorption that is under 1 per μm, but can still matter in a thick piece, begins at the least direct gap of 1.58 eV.", "Some polarisation reaches 1 per μm at 2.06 eV, and at 2.70 eV all of them do, a spread of 0.64 eV. By axis, it is first reached at 2.06 eV across c and 2.70 eV along c.", "Up to 9 eV, the mean ε₂, smoothed by 0.1 eV, has peaks of 14 at 3.7 eV and 12 at 5.3 eV.", "Light of 589 nm lies above the direct gap, so the index there is the real part of a complex one, which we haven't tested and which can change fast with the wavelength. The mean index rises by 0.3151 from 656 to 486 nm, for an Abbe number of 10.4, which doesn't count, since the crystal absorbs at or near those wavelengths.", "Sunlight (AM1.5G) offers 30.9 mA/cm² above the band gap of 1.45 eV, of which a film 500 nm thick on a mirror, with no reflection at its front, absorbs 13.8 by direct transitions. With only the radiative loss of a perfect absorber with that gap, a film's efficiency would be 14.4%.", "Spin–orbit coupling, which is left out, narrows the least direct gap by 0.15 eV, and may move the onsets by as much. The absorption at 589 nm could then be much stronger.", "The remaining notes are on the crystal's structure and ground state.", "At its size, the gap in r²SCAN+rVV10 is typically 20 to 40% too narrow, by our tests, and can be under half the real one."]}, "run_times": {"this_property": ["HSE06 single point with band energies (9 atoms, 144 k-points, bands at 3 k-points): 51 s on 16 vCPUs (AMD EPYC).", "r²SCAN+rVV10 single point with independent-particle optics (9 atoms, 144 k-points, 99 bands, k·p interpolation between the k-points): 33 s on 4 vCPUs (AMD EPYC).", "r²SCAN+rVV10 single point with independent-particle optics (9 atoms, 144 k-points, 1 k-point for the optics, 29 empty bands): 27 s on 4 vCPUs (AMD EPYC).", "Together these used 18 vCPU-minutes."]}}